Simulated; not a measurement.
{"formula": "Y3RhSn2", "space_group": "Pnma", "property": "Bader charges", "method": {"name": "r²SCAN, with Bader's analysis of the density", "program": "our DFT code", "known_error": "In our tests on over 100 crystals, our DFT code's and VASP's mean charges of an element differed by 0.01 e in the median, and by about 0.3 e at most, in perchlorates, where our DFT code's match a calculation with all the electrons."}, "notes": ["Sites are numbered by element in the order of the structure's list, and are given only where an element's atoms differ by 0.05 e or more.", "A Bader charge is not an oxidation state: in a salt it's usually smaller, and in an alloy it also counts how the atoms share the space.", "Our own script averages the atoms' charges, and gives any maximum of the density on a bond between two like atoms of a non-metal or metalloid to those atoms.", "Electrons between the atoms, as in an electride, count as an atom's unless the density has a maximum there.", "The values leave out spin–orbit coupling."], "caution": "The crystal's structure or ground state is in some doubt; see the notes after the results.", "structure": {"cell": {"a": 12.286, "b": 4.366, "c": 11.688}, "sites": [["Y", "4c", 0.0532, 0.25, 0.131], ["Y", "4c", 0.2387, 0.25, 0.7924], ["Y", "4c", 0.3794, 0.25, 0.0471], ["Rh", "4c", 0.1276, 0.25, 0.3696], ["Sn", "4c", 0.0005, 0.25, 0.6905], ["Sn", "4c", 0.3123, 0.25, 0.4994]], "relaxed_in": "r²SCAN", "starting_structure": "a calculated one from the Alexandria database"}, "values": {"mean_charges_e": {"Y": 1.6, "Rh": -1.64, "Sn": -1.58}, "charges_of_unlike_sites_e": {"Sn1": -1.42, "Sn2": -1.75}, "mean_basin_volumes_Å3": {"Y": 17.9, "Rh": 26.6, "Sn": 38.2}}, "ground_state": {"method": "r²SCAN", "program": "our DFT code", "energy_above_hull_meV_per_atom": 0, "magnetic_order": "ferromagnetic", "kind_of_order_is_decided_in_this_method": false}, "notes_on_the_results": {"notes": ["The remaining notes are on the crystal's structure and ground state.", "The magnetic order is undecided, since the lowest states are too close to rank with confidence. DFT often gives a metal weak moments that the real one lacks, so this one's may not be real."]}, "run_times": {"this_property": ["Our DFT code, r²SCAN single point with Bader charges (24 atoms, 144 k-points, spin-polarised): 1.7 min on 16 vCPUs (AMD EPYC)."]}}